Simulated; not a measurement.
{"step": "CH2C(O)CHC(CH2)O* → CH2C(O)CHC(CH)O* + H*", "face": "Mo(321)", "about": "Part of a network of reactions for the thermal atomic layer deposition of Mo on itself. The slab was cut from the crystal at rev-vdW-DF2's lattice (a = 3.149 Å), and is 8.2 Å thick, with its lowest 45% of atoms held. It has narrow (110) terraces, between close-packed steps. In rev-vdW-DF2's tests of this slab with Cl, CO and an adatom, a finer k-mesh than the energies' moved an energy of adsorption by up to 0.02 eV (0.9%), a wider cell (where the site was the same) by 0.010 eV (0.5%), and more held layers by 0.007 eV (0.4%), where the percentages are of those energies' mean size.", "method": "Plane-wave PAW DFT in our DFT code. rev-vdW-DF2 made the structures and vibrations, from starts that learned potentials proposed, and r²SCAN+rVV10, optB88-vdW and RPBE are single points on those structures. optB88-vdW is close kin to rev-vdW-DF2, so their agreement shows little, and RPBE has no dispersion, so it binds large fragments too weakly. A star marks what is adsorbed. Each fragment is alone in its cell on a clean face, where a film that grows is crowded and rough. Energies are electronic, with no zero-point energy unless they say so. The slab is Mo66, with its lowest 30 atoms held, in a cell of 1.11 nm² by 25 Å, with a dipole correction. Its k-mesh is 2×2 shifted for structures and 3×3 for energies, which are extrapolated from a Gaussian smearing of 0.2 eV. Each energy had a search for lower electronic states. rev-vdW-DF2's also tested for a magnet, and the other methods have spin only where it found one. Wavenumbers are with the slab held still, so by the reduced mass the stretch of a bond to one of its atoms is too low, by up to about half where that atom is much the lighter. Reactants and products are each at their lowest found, and apart, from runs that aren't among those timed here. Atoms count as bonded within 1.22 times the sum of their covalent radii plus 0.1 Å, and hollows of different stacking aren't told apart.", "search": "The learned potential PET-MAD began 18 scans and 40 guesses with the bonds half made, and refined the lowest, which it also tried at 24 other places. Another learned potential climbed from 32 copies of the lowest tops. DFT tried 3 of the lowest paths, and a lower one may exist. Moves between sites and conformers are taken to be faster than the step. One calculator jumped between all these structures, which is the likely cause of any warning on its trajectory's energy.", "known_errors": ["Against 15 barriers of small molecules on Ru, Rh, Ir and NiAl, derived from measurements (three are those of functionals that match molecular beams, one of them RPBE), the mean absolute error was 0.41 eV (46% of the mean size) in rev-vdW-DF2, 0.50 (55%) in r²SCAN+rVV10, 0.35 (39%) in optB88-vdW and 0.16 (18%) in RPBE. On average rev-vdW-DF2 put the 7 from the gas 0.56 eV (77%) too low, the 5 splittings on the surface 0.29 eV (31%) too low and the 3 recombinations 0.28 eV (22%) too high. In rev-vdW-DF2, 29 differences between them of over 0.2 eV (0.87 on average) were 58% off, and 86% had the right sign. So rev-vdW-DF2 missed our pass mark (0.2 eV and 25%, with differences under 50% off and 85% right in sign). RPBE met it. Trends between faces are barely tested. No measured case had a halogen, a precursor or a large ligand, or was on Mo or a silicide.", "A random 162 steps were searched again on PET-MAD alone, about three times as hard and from another seed. In rev-vdW-DF2 its top was over 0.1 eV lower (about 14% of a typical barrier) in 24, and that much higher in 11. Only 10 of the lower ones were converged saddles that lead to the products, and those were at most 0.5 eV lower.", "As a test of the program alone, VASP made r²SCAN+rVV10 single points on the same structures for 1099 steps of smaller fragments without spin. Its barriers differed from our DFT code's by a mean 0.004 eV (0.6% of their mean size), and by at most 0.03."], "outcome": "The top is a saddle that was converged on DFT's forces, with a negative curvature along its mode. DFT relaxations from its two sides gave the structures before and after it. Those could stop at 0.05 eV/Å, so either may be a shelf and no true minimum.", "top_above_the_reactants_eV": {"rev-vdW-DF2": 0.47, "r²SCAN+rVV10": 0.46, "optB88-vdW": 0.58, "RPBE": 0.72, "range": "0.26 eV, 47% of their mean size (0.12 eV without RPBE)"}, "reaction_energy_eV": {"rev-vdW-DF2": -0.73, "r²SCAN+rVV10": -0.85, "optB88-vdW": -0.66, "RPBE": -0.54, "range": "0.31 eV, 45% of their mean size (0.19 eV without RPBE)", "signs": "agree"}, "rates": {"about": "By transition-state theory, at kT/h over the highest in free energy of the top and the two sides, with no tunnelling, diffusion or count of equivalent paths. Where two fragments meet, a constant is per site, and is to be multiplied by both coverages. The adsorbate's atoms vibrate harmonically on a rigid slab, with imaginary modes and those under 50 cm⁻¹ raised to that, which understates the entropy of what is loosely bound.", "°C": [200, 300, 400], "forward": {"rev-vdW-DF2_zero_point_change_to_the_top_eV": -0.18, "rev-vdW-DF2_prefactor_over_the_top_at_300_°C_per_s": "3.8e+12", "log10_rate_constant_per_s": {"rev-vdW-DF2": [9.5, 10.0, 10.5], "r²SCAN+rVV10": [9.6, 10.2, 10.6], "optB88-vdW": [8.3, 9.1, 9.6], "RPBE": [6.8, 7.8, 8.6], "range": [2.8, 2.4, 2.0], "range_without_RPBE": [1.3, 1.1, 1.0]}}, "backward": {"rev-vdW-DF2_zero_point_change_to_the_top_eV": -0.02, "rev-vdW-DF2_prefactor_over_the_top_at_300_°C_per_s": "7.6e+12", "log10_rate_constant_per_s": {"rev-vdW-DF2": [0.3, 2.6, 4.1], "r²SCAN+rVV10": [-0.9, 1.6, 3.3], "optB88-vdW": [-0.1, 2.2, 3.8], "RPBE": [-0.3, 2.0, 3.6], "range": [1.2, 1.0, 0.8], "range_without_RPBE": [1.2, 1.0, 0.8]}}}, "in_rev-vdW-DF2": {"apart": {"CH2C(O)CHC(CH2)O*": "C to 2 Mo; C to 1 Mo (×4); O to 2 Mo (×2)", "CH2C(O)CHC(CH)O*": "C to 3 Mo; H to 1 Mo; C to 2 Mo; O to 1 Mo; C to 1 Mo (×3); O to 3 Mo", "H*": "H to 2 Mo"}, "along_the_path": {"before": {"eV_against_the_top_on_the_structures_mesh": -0.42, "parting_C9–H10_Å": 1.13, "bonded": "C to 1 Mo (×3); O to 3 Mo; C to 3 Mo (×2); H to 1 Mo; O to 1 Mo"}, "top": {"eV_against_the_top_on_the_structures_mesh": 0.0, "parting_C9–H10_Å": 1.56, "bonded": "C to 1 Mo (×3); O to 3 Mo; C to 2 Mo; C to 3 Mo; H to 1 Mo (×2); O to 1 Mo"}, "after": {"eV_against_the_top_on_the_structures_mesh": -1.22, "parting_C9–H10_Å": 4.07, "bonded": "C to 1 Mo (×3); O to 3 Mo; C to 2 Mo; C to 3 Mo; H to 2 Mo; H to 1 Mo; O to 1 Mo"}}, "at_the_top": {"bonds_to_the_slab_Å": {"C1–Mo(s)": [2.25], "C4–Mo(s)": [2.63], "O5–Mo(s)": [2.17, 2.21, 2.22], "C6–Mo(s)": [2.23], "C8–Mo(s)": [2.46, 2.6], "C9–Mo(s)": [2.15, 2.27, 2.36], "H10–Mo(s)": [1.8], "H11–Mo(s)": [2.03], "O12–Mo(s)": [2.01]}, "own_bonds_Å": {"C1–C4": 1.44, "C4–O5": 1.39, "C4–C6": 1.44, "C6–C8": 1.46, "C8–C9": 1.47, "C9–H11": 1.16, "C8–O12": 1.37}, "bader_charge_e": -2.36, "bader_charges_e": {"C1": -0.24, "C4": 0.39, "O5": -1.16, "C6": -0.18, "C8": 0.41, "C9": -0.54, "O12": -1.07}, "work_function_eV": {"clean": 4.45, "with_it": 4.28}, "d_band_centre_of_the_bonded_atoms_when_clean_eV": -0.19, "largest_move_of_a_slab_atom_Å": 0.22, "wavenumbers_cm-1": "1053i 143 223 247 258 277 323 342 372 398 442 475 515 543 560 597 627 669 696 827 840 844 889 984 1066 1166 1196 1214 1284 1364 1407 1572 2391 2970 3048 3060", "structure_Å": "C1 0.00 0.00 1.77; H2 -0.35 -0.50 2.69; H3 -0.09 1.09 1.79; C4 1.25 -0.50 1.27; O5 1.97 0.33 0.42; C6 1.84 -1.74 1.70; H7 1.46 -2.18 2.63; C8 3.06 -2.34 1.17; C9 4.16 -1.58 0.57; H10 4.35 -0.16 1.20; H11 5.11 -2.03 1.04; O12 3.34 -3.59 1.66; Mo(s) -1.02 -1.05 0.07; Mo(s) 1.04 -0.31 -1.49; Mo(s) 3.99 0.26 -0.52; Mo(s) 1.97 2.21 -0.68; Mo(s) 0.96 -2.90 0.00; Mo(s) 3.09 -2.24 -1.42; Mo(s) 6.01 -1.66 -0.75; Mo(s) 3.07 -4.84 0.12"}}, "run_times": ["a search for a fragment's poses with the learned potential PET-MAD (78 atoms): 629 s on 16 vCPUs (AMD EPYC).", "a search for a step's saddles with the learned potential PET-MAD (78 atoms): 696 s on 16 vCPUs (Intel Xeon).", "rev-vdW-DF2 search for a saddle and its ends in our DFT code, with the learned potential PET-MAD choosing the steps, 2 runs (78 atoms): 466 to 1,179 s each on 16 vCPUs (AMD EPYC, Intel Xeon).", "rev-vdW-DF2 relaxation of a slab in our DFT code (66 atoms): 29 s on 16 vCPUs (AMD EPYC).", "rev-vdW-DF2 single point on a slab in our DFT code, with a search for lower electronic states, 3 runs (66 to 78 atoms): 16 to 514 s each on 16 vCPUs (AMD EPYC, Intel Xeon).", "r²SCAN+rVV10 single point on a slab in our DFT code, with a search for lower electronic states, 2 runs (66 to 78 atoms): 117 to 158 s each on 16 vCPUs (AMD EPYC).", "optB88-vdW single point on a slab in our DFT code, with a search for lower electronic states, 2 runs (66 to 78 atoms): 36 to 256 s each on 16 vCPUs (AMD EPYC, Intel Xeon).", "RPBE single point on a slab in our DFT code, with a search for lower electronic states, 2 runs (66 to 78 atoms): 34 to 40 s each on 16 vCPUs (AMD EPYC).", "searches for saddles and their ends with a learned potential, and not DFT (78 atoms): 23 s on one shared H100.", "rev-vdW-DF2 force constants of an adsorbate by finite differences in our DFT code, 2 runs (78 atoms): 661 to 1,090 s each on 16 vCPUs (AMD EPYC)."]}